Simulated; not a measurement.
{"material": "amorphous SiO₂/largely crystalline HfO₂ with an oxide layer of 50% La and 50% Mg", "family": "dipole layers between amorphous silica and largely crystalline hafnia", "design": {"dopant": "La", "codopant": "Mg", "share": 50}, "added_cations_1e14_per_cm2": {"La": 3.63, "Mg": 3.63}, "method": "Learned potentials made this structure. NEP89 quenched the two films, and PET-MAD relaxed them, and then, with every mass set to 25 u, melted the middle of the stack at 5000 K, held it at 3200 K for 4.5 ps, cooled it to 1400 K in 9 ps and then to 100 K, and relaxed it. r²SCAN at 500 eV (PAW, Γ point, dipole correction) then relaxed it for up to 12 steps, towards 0.12 eV/Å. Atoms tagged 0 stayed where the potentials put them, and those tagged 2 moved as one body. The undoped stacks' and crystalline oxides' values were calculated beforehand in the DFT code, with the same PAW files. A threshold shift is the vacuum step of a blank, which is the same stack with a layer of HfO₂, less this stack's.", "check_against_measurements": "This method missed its check: for six elements, differences between mean shifts were 0.32 V off, where 0.25 was allowed and predicting no change gives 0.44. That supports a large change's direction, and not its size. The other quantities are unchecked.", "limits": "There is no silicon channel, gate metal or fixed charge, and the layer was put at the interface by hand. The potentials have no explicit long-range electrostatics. PET-MAD's energies favour large dipoles more than r²SCAN's do, so it probably exaggerates differences between layers. The slab's free faces can set its gap. The melt's height is fixed by an assumed volume for each oxide, which the added thickness mostly repeats.", "note": "This is one small glass. Its step scatters from glass to glass by 0.6 to 1.2 V, depending on the layer, so only the mean of many is a prediction. A state's shares are as the DFT code divides it among the atoms, and another division would give other shares.", "zero_of_the_shifts": "The blank only adds HfO₂ to HfO₂, which should shift nothing, yet its vacuum step lies 0.26 ± 0.05 V from that of the stack with no layer, for an unknown cause. So the zero of these shifts is unsure by about that much, and those from the blank were mostly more negative than the measured ones.", "threshold_shift_of_all_cells_V": {"mean": -0.512, "standard_error": 0.077, "cells": 128, "mean_from_the_stack_with_no_layer": -0.247}, "r2SCAN": {"vacuum_step_hafnia_less_silica_eV": -0.314, "slab_gap_eV": 4.175, "highest_filled_state_shares": {"O": 0.95, "Si": 0.0, "Hf": 0.05, "La": 0.0, "Mg": 0.0}, "lowest_empty_state_shares": {"O": 0.48, "Si": 0.06, "Hf": 0.06, "La": 0.38, "Mg": 0.02}, "threshold_shift_V": -1.186, "largest_force_left_eV_per_angstrom": 0.102, "dopants": {"La": {"effective_coordination_number": 4.59, "oxygen_bond_angstrom": 2.381, "share_of_its_oxygens_on_Si": 0.47, "share_of_its_oxygens_on_Hf": 0.53}, "Mg": {"effective_coordination_number": 4.78, "oxygen_bond_angstrom": 2.11, "share_of_its_oxygens_on_Si": 0.44, "share_of_its_oxygens_on_Hf": 0.72}}, "Si_O_Si_bridges": 42, "oxygens_on_one_Si": 12, "O_O_bonds": 0}, "structure_from_the_learned_potentials": {"cell_angstrom": [10.5, 10.5, 29.0], "elements": "O Si O O O O Si O O O Si O O O Si O O Si O Si O Si O O O Si O Si Si O Si Si O O O O Si O O O O O Si O O O O O Si Si Si Si O O O O O O O O Si O O Si Si Si O O Si O Si O O Hf O Hf Hf Hf Hf O Hf O Hf Hf O O Hf O Hf O Hf O Hf O O Hf O O O Hf O Hf O O O O O O O O O O Hf O O O O O O O O O O O Hf Hf Hf O Hf O O Hf O O O O Hf O Hf O Hf O O O O O O O O La O Mg La O O O Mg O Mg Mg La La", "tags": "010100001001101001000101011101000010001111011110110101011011111010010011112211221221121212112222111112212221122121222111122212211112121112222121111111111111111111", "positions_angstrom": [[2.121, 7.28, 5.342], [6.48, 8.513, 10.035], [10.264, 1.556, 8.078], [4.425, 2.46, 15.591], [2.691, 8.242, 7.832], [8.355, 8.876, 6.897], [4.831, 10.38, 6.226], [0.05, 10.174, 6.117], [3.061, 2.913, 11.794], [6.27, 8.581, 8.465], [0.687, 0.964, 6.854], [5.163, 8.514, 13.167], [1.295, 2.35, 10.068], [10.127, 7.461, 5.714], [2.482, 7.034, 11.242], [0.096, 8.623, 8.129], [5.405, 4.219, 6.492], [5.326, 5.834, 10.285], [1.073, 3.748, 7.682], [0.381, 2.865, 8.837], [3.674, 9.359, 5.648], [9.371, 4.15, 11.145], [3.021, 3.514, 5.819], [7.886, 9.104, 10.48], [0.8, 4.905, 5.359], [5.724, 7.119, 13.887], [7.002, 6.486, 13.068], [3.156, 3.42, 15.739], [0.868, 6.426, 5.926], [5.544, 4.634, 11.388], [1.425, 3.586, 6.107], [3.498, 0.993, 8.449], [4.831, 1.484, 5.752], [4.603, 10.494, 7.819], [5.584, 2.127, 11.52], [6.742, 6.724, 6.735], [9.913, 8.779, 6.667], [4.023, 2.496, 8.051], [3.548, 0.937, 10.06], [1.934, 2.691, 16.533], [6.423, 3.345, 13.701], [9.112, 5.706, 11.553], [6.857, 8.356, 6.979], [3.852, 6.365, 10.662], [2.863, 8.589, 11.742], [9.761, 3.826, 9.596], [6.434, 6.965, 10.516], [1.055, 6.288, 7.545], [4.34, 9.254, 12.01], [8.631, 6.575, 12.86], [1.317, 7.613, 8.435], [8.538, 9.586, 11.895], [0.813, 2.128, 5.704], [2.051, 6.097, 12.441], [2.126, 0.716, 7.596], [4.04, 0.312, 12.488], [1.336, 1.354, 12.724], [6.137, 9.443, 5.983], [7.962, 3.398, 11.491], [1.446, 7.271, 10.012], [4.064, 1.609, 11.438], [0.16, 3.61, 12.043], [4.475, 6.083, 13.896], [5.452, 5.758, 7.106], [6.456, 3.414, 12.104], [3.242, 7.932, 6.314], [4.287, 6.706, 6.499], [5.204, 9.283, 10.668], [4.372, 2.923, 6.508], [5.309, 5.519, 8.712], [1.357, 2.532, 11.691], [8.982, 8.185, 12.765], [2.582, 5.01, 18.529], [9.696, 3.171, 19.536], [2.624, 3.416, 21.636], [4.375, 4.83, 22.122], [4.384, 5.846, 18.228], [9.797, 8.792, 19.439], [4.374, 10.077, 22.136], [6.129, 5.942, 21.842], [5.993, 8.834, 19.417], [9.623, 3.412, 21.64], [0.874, 4.828, 22.122], [0.796, 5.805, 18.34], [9.696, 4.466, 17.932], [2.624, 0.69, 21.84], [7.809, 5.583, 18.152], [4.373, 8.703, 23.607], [0.839, 1.048, 17.252], [7.87, 3.455, 23.595], [2.92, 9.232, 16.11], [4.448, 2.235, 18.867], [9.625, 2.161, 23.224], [2.624, 8.664, 21.652], [4.371, 3.458, 23.593], [0.875, 10.076, 22.136], [6.253, 7.588, 15.312], [7.877, 4.618, 19.948], [0.868, 9.905, 20.1], [2.668, 6.224, 15.17], [4.145, 7.567, 19.302], [7.876, 4.828, 22.126], [0.874, 6.262, 23.653], [7.915, 9.423, 19.967], [4.375, 1.019, 23.652], [6.121, 3.418, 21.638], [6.122, 8.665, 21.652], [9.791, 10.117, 17.929], [7.909, 2.129, 19.107], [0.875, 1.018, 23.654], [0.877, 3.456, 23.593], [6.454, 7.088, 18.352], [2.625, 7.409, 23.231], [4.382, 9.96, 20.064], [7.88, 6.262, 23.656], [9.624, 0.685, 21.844], [6.126, 0.69, 21.842], [0.563, 4.692, 20.044], [6.258, 10.254, 18.045], [3.37, 7.294, 16.774], [9.229, 7.147, 18.189], [9.626, 5.94, 21.838], [9.622, 8.661, 21.651], [4.374, 6.263, 23.651], [6.016, 3.208, 19.518], [7.873, 10.075, 22.138], [6.125, 2.166, 23.223], [7.957, 10.071, 15.727], [2.657, 8.948, 19.569], [2.269, 8.092, 14.543], [2.467, 10.117, 17.901], [2.625, 2.166, 23.222], [1.113, 7.6, 19.123], [2.623, 5.942, 21.837], [2.518, 4.168, 14.4], [7.844, 5.107, 16.191], [8.001, 0.754, 17.398], [7.875, 1.017, 23.657], [9.626, 7.408, 23.231], [0.875, 8.703, 23.607], [6.126, 7.411, 23.233], [0.956, 5.781, 16.247], [7.87, 8.702, 23.609], [4.631, 4.711, 20.002], [9.643, 1.932, 16.676], [9.947, 10.268, 11.676], [6.025, 4.457, 17.892], [4.486, 10.262, 15.766], [0.852, 2.15, 19.05], [6.205, 0.668, 14.417], [1.296, 10.4, 15.572], [6.133, 3.779, 15.822], [9.893, 4.141, 15.515], [7.478, 10.396, 12.758], [6.747, 1.956, 16.428], [3.883, 4.82, 16.34], [3.516, 4.743, 12.707], [9.386, 6.139, 14.206], [2.681, 3.22, 19.54], [4.872, 1.126, 17.245], [0.949, 9.741, 13.238], [8.37, 7.884, 15.838]]}, "structure_after_r2SCAN": {"cell_angstrom": [10.5, 10.5, 29.0], "elements": "O Si O O O O Si O O O Si O O O Si O O Si O Si O Si O O O Si O Si Si O Si Si O O O O Si O O O O O Si O O O O O Si Si Si Si O O O O O O O O Si O O Si Si Si O O Si O Si O O Hf O Hf Hf Hf Hf O Hf O Hf Hf O O Hf O Hf O Hf O Hf O O Hf O O O Hf O Hf O O O O O O O O O O Hf O O O O O O O O O O O Hf Hf Hf O Hf O O Hf O O O O Hf O Hf O Hf O O O O O O O O La O Mg La O O O Mg O Mg Mg La La", "tags": "010100001001101001000101011101000010001111011110110101011011111010010011112211221221121212112222111112212221122121222111122212211112121112222121111111111111111111", "positions_angstrom": [[2.121, 7.28, 5.342], [6.529, 8.522, 10.023], [10.264, 1.556, 8.078], [4.47, 2.439, 15.52], [2.691, 8.242, 7.832], [8.355, 8.876, 6.897], [4.831, 10.38, 6.226], [0.05, 10.174, 6.117], [3.11, 2.925, 11.746], [6.27, 8.581, 8.465], [0.687, 0.964, 6.854], [5.204, 8.519, 13.145], [1.331, 2.381, 10.045], [10.127, 7.461, 5.714], [2.527, 7.056, 11.223], [0.096, 8.623, 8.129], [5.405, 4.219, 6.492], [5.361, 5.862, 10.273], [1.073, 3.748, 7.682], [0.381, 2.865, 8.837], [3.674, 9.359, 5.648], [9.396, 4.156, 11.125], [3.021, 3.514, 5.819], [7.954, 9.112, 10.39], [0.8, 4.905, 5.359], [5.785, 7.12, 13.846], [7.068, 6.522, 13.01], [3.214, 3.415, 15.654], [0.868, 6.426, 5.926], [5.559, 4.646, 11.353], [1.425, 3.586, 6.107], [3.498, 0.993, 8.449], [4.831, 1.484, 5.752], [4.603, 10.494, 7.819], [5.618, 2.134, 11.403], [6.742, 6.724, 6.735], [9.913, 8.779, 6.667], [4.023, 2.496, 8.051], [3.537, 0.912, 10.052], [1.971, 2.704, 16.438], [6.398, 3.323, 13.624], [9.152, 5.719, 11.494], [6.857, 8.356, 6.979], [3.905, 6.436, 10.627], [2.903, 8.611, 11.717], [9.762, 3.82, 9.574], [6.494, 6.969, 10.492], [1.055, 6.288, 7.545], [4.384, 9.266, 11.993], [8.694, 6.61, 12.793], [1.317, 7.613, 8.435], [8.593, 9.618, 11.802], [0.813, 2.128, 5.704], [2.112, 6.088, 12.401], [2.126, 0.716, 7.596], [4.108, 0.33, 12.462], [1.41, 1.364, 12.68], [6.137, 9.443, 5.983], [7.986, 3.411, 11.467], [1.467, 7.277, 10.006], [4.095, 1.612, 11.4], [0.179, 3.606, 12.023], [4.547, 6.078, 13.819], [5.452, 5.758, 7.106], [6.467, 3.409, 12.036], [3.242, 7.932, 6.314], [4.287, 6.706, 6.499], [5.258, 9.292, 10.658], [4.372, 2.923, 6.508], [5.309, 5.519, 8.712], [1.402, 2.553, 11.669], [9.05, 8.213, 12.662], [2.665, 5.003, 18.429], [9.77, 3.161, 19.443], [2.709, 3.398, 21.527], [4.459, 4.812, 22.013], [4.471, 5.835, 18.129], [9.882, 8.78, 19.33], [4.459, 10.059, 22.026], [6.214, 5.924, 21.733], [6.075, 8.81, 19.317], [9.708, 3.394, 21.531], [0.959, 4.81, 22.013], [0.881, 5.794, 18.246], [9.777, 4.454, 17.84], [2.709, 0.672, 21.73], [7.89, 5.557, 18.047], [4.458, 8.686, 23.498], [0.907, 1.039, 17.16], [7.955, 3.437, 23.486], [2.995, 9.224, 16.023], [4.531, 2.233, 18.772], [9.71, 2.144, 23.115], [2.708, 8.646, 21.543], [4.456, 3.44, 23.484], [0.96, 10.058, 22.026], [6.308, 7.554, 15.28], [7.958, 4.601, 19.844], [0.947, 9.895, 19.988], [2.721, 6.229, 15.082], [4.224, 7.562, 19.185], [7.961, 4.81, 22.016], [0.959, 6.244, 23.544], [8.001, 9.41, 19.854], [4.46, 1.001, 23.543], [6.206, 3.4, 21.529], [6.207, 8.647, 21.543], [9.864, 10.104, 17.816], [7.989, 2.12, 18.999], [0.96, 1.0, 23.545], [0.962, 3.438, 23.484], [6.546, 7.066, 18.259], [2.71, 7.391, 23.122], [4.466, 9.946, 19.952], [7.965, 6.244, 23.546], [9.709, 0.667, 21.735], [6.211, 0.672, 21.732], [0.642, 4.68, 19.941], [6.339, 10.23, 17.945], [3.442, 7.294, 16.67], [9.315, 7.13, 18.071], [9.71, 5.922, 21.728], [9.707, 8.644, 21.542], [4.459, 6.245, 23.542], [6.101, 3.195, 19.422], [7.958, 10.058, 22.028], [6.21, 2.148, 23.114], [8.03, 10.075, 15.621], [2.739, 8.942, 19.468], [2.31, 8.098, 14.462], [2.549, 10.125, 17.802], [2.71, 2.148, 23.112], [1.196, 7.597, 19.004], [2.708, 5.924, 21.728], [2.584, 4.165, 14.316], [7.923, 5.063, 16.092], [8.071, 0.742, 17.305], [7.96, 0.999, 23.548], [9.711, 7.39, 23.122], [0.96, 8.685, 23.498], [6.211, 7.393, 23.124], [1.029, 5.776, 16.161], [7.955, 8.684, 23.5], [4.723, 4.707, 19.897], [9.719, 1.922, 16.551], [9.993, 10.322, 11.598], [6.108, 4.436, 17.79], [4.56, 10.237, 15.68], [0.916, 2.137, 18.952], [6.255, 0.681, 14.337], [1.363, 10.398, 15.486], [6.177, 3.763, 15.753], [9.974, 4.12, 15.442], [7.5, 10.403, 12.64], [6.815, 1.942, 16.342], [3.954, 4.814, 16.244], [3.588, 4.739, 12.657], [9.455, 6.171, 14.129], [2.761, 3.205, 19.436], [4.935, 1.096, 17.174], [0.958, 9.75, 13.209], [8.441, 7.884, 15.77]]}, "run_times": ["melt and quench of 2 cells with the learned potential PET-MAD, 64 runs (162 atoms): 2,331 to 4,431 s each on 4 vCPUs (AMD EPYC, Intel Xeon).", "r²SCAN relaxation, 128 runs (162 atoms): 132 to 919 s each on 16 vCPUs (AMD EPYC, Intel Xeon).", "HSE06 single point, 4 runs (162 atoms): 407 to 680 s each on 16 vCPUs (AMD EPYC, Intel Xeon)."]}